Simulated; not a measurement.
{"formula": "MgHgS2", "space_group": "Pna2_1", "property": "spin–orbit splittings at the band edges", "method": {"name": "r²SCAN with spin–orbit coupling", "program": "dft", "known_error": "In our tests on 11 semiconductors with no atom heavier than tellurium, r²SCAN's split-off energies were typically 5% under the measured ones (in Carrier and Wei, arXiv:cond-mat/0403409), while its gaps are usually too narrow, and its spin splittings have had only one test against measurement (Sakano et al., arXiv:1205.3005)."}, "notes": ["The bands, and so the gap, were made self-consistent with spin–orbit coupling, with no atom moved.", "The remaining notes are on the crystal's structure and ground state.", "The gap in r²SCAN is typically 20 to 30% too narrow, by our tests."], "structure": {"cell": {"a": 7.107, "b": 8.167, "c": 6.687}, "sites": [["Mg", "4a", 0.0837, 0.1247, 0], ["Hg", "4a", 0.0874, 0.624, 0.0017], ["S", "4a", 0.0745, 0.1175, 0.3661], ["S", "4a", 0.0894, 0.6334, 0.3859]], "relaxed_in": "r²SCAN", "starting_structure": "a calculated one from the Alexandria database"}, "values": {"r²SCAN_gap_without_the_coupling_eV": 1.8, "r²SCAN_gap_with_the_coupling_eV": 1.78, "valence_top_at": "Γ", "conduction_bottom_at": "Γ", "valence_spin_splitting_meV": 0, "valence_spin_splitting_coefficient_α_eV_Å": 0.07, "conduction_spin_splitting_meV": 0, "conduction_spin_splitting_coefficient_α_eV_Å": "under 0.05"}, "ground_state": {"method": "r²SCAN", "program": "dft", "energy_above_hull_meV_per_atom": 35, "magnetic_order": "none"}, "notes_on_the_results": {"notes": ["Without the coupling, the valence edge at Γ has three levels within 52 meV. With it, the second pair of levels there lies 12 meV lower than the first, and the third 54 meV lower. The closest fit to one threefold level has a split-off energy of 10 meV. That doesn't count as a value, since unrelated levels can fit so small an energy by chance.", "Without the coupling, the conduction edge isn't a threefold level that lies clear of the other bands, so it gets no split-off energy.", "Spins at the valence edge: the band's two branches lie within 1 meV of each other. Near Γ they part by 2αk, with a linear coefficient α of 0.07 eV Å along [0 1 0], under 0.05 along [1 0 0], and next to nothing at right angles to both. The spins circle round the point at right angles to k, in Rashba's pattern. Their component along any one axis makes up at most 85% of their squared length, with each direction of k weighted by its splitting squared. Rashba's pattern makes up 85% of the spins' squared length, with the same weights.", "Spins at the conduction edge: the band's two branches lie within 1 meV of each other. Near Γ they have no splitting that is linear in k, or one with a coefficient under 0.05 eV Å. The fit gives about 0.022, which is too small to be resolved here."]}, "run_times": {"this_property": ["r²SCAN+SOC single point with band energies (16 atoms, 36 k-points, with a search for the band edges over many further k-points): 1.7 min on 16 vCPUs (AMD EPYC)."]}}